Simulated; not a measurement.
{"formula": "Pd2PtGe2", "space_group": "Cmc2_1", "property": "plasma frequency and Fermi velocity", "method": {"name": "r²SCAN", "program": "The DFT code and BoltzTraP2 26.3.1", "known_error": "In our tests on 28 metals, its plasma frequencies missed the measured ones by 13% in the median and were mostly too high, most of all in the magnets Fe and FeSn, at 1.7 and 2.6 times the measured."}, "notes": ["BoltzTraP2 interpolated the bands from 565 irreducible k-points. The sums over the Fermi surface are at 300 K, without spin–orbit coupling. The plasma frequency is Drude's, unscreened. All electrons are taken to have one mean free path λ, which isn't calculated. Correlations that make electrons heavier are left out."], "values": {"plasma_frequency_eV": 4.11, "rms_fermi_velocity_1e5_m_per_s": 5.91, "resistivity_times_mean_free_path_1e-16_ohm_m2": 18.3, "lowest_plasma_frequency_eV": 2.84, "highest_plasma_frequency_eV": 4.86, "resistivity_times_mean_free_path_along_best_axis_1e-16_ohm_m2": 13.3, "resistivity_times_mean_free_path_along_worst_axis_1e-16_ohm_m2": 34.3}, "structure": {"cell": {"a": 3.773, "b": 13.887, "c": 6.098}, "sites": [["Pd", "4a", 0, 0.0362, 0], ["Pd", "4a", 0, 0.1581, 0.3664], ["Pt", "4a", 0, 0.353, 0.2277], ["Ge", "4a", 0, 0.2161, 0.9531], ["Ge", "4a", 0, 0.4596, 0.7879]], "relaxed_in": "r²SCAN", "starting_structure": "a calculated one from the Alexandria database"}, "ground_state": {"method": "r²SCAN", "program": "dft", "energy_above_hull_meV_per_atom": 94, "magnetic_order": "none"}, "notes_on_the_results": {"notes": ["The plasma frequency is 4.86 eV along a, 4.37 along c and 2.84 along b, with a root mean square of 4.11. On their own k-mesh, these sums have 0.30 states per eV and atom at the Fermi level.", "The resistivity times λ is 13.3 × 10⁻¹⁶ Ω m² along a, 16.9 along c and 34.3 along b, with a harmonic mean of 18.3."]}, "run_times": {"this_property": ["r²SCAN single point with band energies, 5 runs (10 atoms, 360 k-points): from 18 s (bands at 99 k-points) to 34 s (bands at 565 k-points) on 16 vCPUs (AMD EPYC), summing to 2.2 min.", "BoltzTraP2, band interpolation and Boltzmann transport, 3 runs (10 atoms): from 4 s (5 bands, 99 irreducible k-points) to 7 s (6 bands, 565 irreducible k-points) on 4 vCPUs (AMD EPYC), summing to 16 s.", "Together these used 37 vCPU-minutes."]}}